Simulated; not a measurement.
{"material": "Fe(110) on HfO₂(001) (baddeleyite structure)", "family": "metal films on oxides and halides", "design": {"metal": "Fe(110)", "substrate": "HfO2(001)"}, "interface": "Fe(110) on HfO₂(001) (baddeleyite structure)", "metal_structure": "bcc", "model": "A clean film on a clean face, at 0 K. It is strained to a common cell with at least six of its atoms to a layer, and never to a smaller one or a multiple of that, even where the two lattices match, so it usually meets the face at many different sites. The work of adhesion is the work to part them, or twice the metal's surface energy if that is less. The contact angle follows from it by the Young–Dupré equation.", "method": "r²SCAN+rVV10 with PAW at 450 eV, in the DFT code. The learned potential PET-MAD searched for the face's reconstruction and the film's placing, and DFT relaxed the lowest that it found, with the ceramic's lower half held and the film's outer layers rigid. There is no dipole correction. Each material's crystal and surface energy, and an insulator's band edges, were calculated once beforehand, and aren't among this design's timed runs.", "check_against_measurements": {"summary": "The work of adhesion was compared with published wetting, mostly read at second hand (Harding 1970, Ogino 1973, Li 1992, Gladkikh 2015, and others). Nearly all is of liquid drops, whose works were divided by 0.78, the median ratio of the liquids' measured tensions to the calculated surface energies. On 46 pairs, changes were 0.73 J/m² off, against 0.84 for predicting none, but changes of substrate alone were no better than predicting none, and Fe, Co and Ni on silica came out about 1 J/m² too low. So the least change is supported only for a change of metal. A single contact angle, fitted to all pairs, does better, at 0.60. Pairs that reacted in the laboratory were left out, though some are allowed here, such as Ti on MgO. The angle was not scored, and the height and the barrier are unchecked. Three pairs that were found later, on Y₂O₃ and BaTiO₃, were missed by 0.4 to 0.6 J/m², and leave those figures nearly as they are. Only 16 of the listed crystals were compared, so the rest are unchecked, as are films of Sb, Bi and compounds.", "properties": {"work of adhesion": {"bar": "missed, with an error in a change of 0.73 J/m² where at most 0.45 was allowed, and 73% of signs right where 80% were needed", "least_change_taken_as_resolved": "0.8 J/m²"}}, "failed": {"a work of adhesion's change between two substrates": "an error in a change of 0.68 J/m², against a bar of 0.45 and 0.60 for predicting no change"}}, "warnings": ["PET-MAD has no spin and distorts iron films, so this placing is little better than random. A defect left in the film can lower the work by about 0.25 J/m².", "The pair was screened for reactions by a potential with no spin, which can miss this metal's."], "work_of_adhesion_J_per_m2": 1.88, "work_to_part_J_per_m2": 1.88, "work_to_part_before_sides_relax_J_per_m2": 2.3, "work_to_part_by_PET_MAD_J_per_m2": 1.96, "given_back_as_sides_relax_J_per_m2": {"film": 0.16, "ceramic": 0.27}, "contact_angle_degrees": 110, "metal_surface_energy_J_per_m2": 2.84, "ceramic_surface_energy_mean_of_both_faces_J_per_m2": 2.01, "first_layer_above_highest_ceramic_atom_angstrom": 1.47, "first_layer_to_nearest_ceramic_atom": {"Fe–O": {"least_angstrom": 1.97, "mean_angstrom": 2.28, "film_atoms": 9, "film_atoms_near_the_least": 7, "near_means_within_angstrom": 0.35}, "Fe–Hf": {"least_angstrom": 2.84, "mean_angstrom": 3.04, "film_atoms": 9, "film_atoms_near_the_least": 7, "near_means_within_angstrom": 0.35}}, "in_the_top_angstrom_of_a_cell_of_the_bare_face": "2 O and 1 Hf", "area_angstrom2": 52.8, "film_principal_strains": [0.0405, -0.0216], "angle_as_laid_between_film_shortest_in_plane_bond_and_face_shortest_repeat_degrees": 45.5, "k_mesh": [4, 4, 1], "electron_barrier_with_HSE06_edges_eV": 1.65, "ceramic_HSE06_gap_on_its_mesh_eV": 5.71, "barrier_range_over_the_middle_atoms_eV": 0.57, "barrier_definition": "The bulk's HSE06 conduction edge, lined up on the electrostatic potential at the slab's middle atoms, less the slab's r²SCAN+rVV10 Fermi level. The range is the span of those atoms' line-ups. That span is between single sites of a thin, relaxed slab, and isn't the mean's error. In 173 test designs the innermost atoms alone moved the mean by at most about 0.25 eV.", "bulk_HSE06_and_r2SCAN_edges_seconds_on_16_CPUs": 60, "crystals": ["HfO₂ is indexed in P21/c, with a = 5.092 Å, b = 5.184 Å, c = 5.259 Å, β = 99.3°, as DFT relaxed it."], "structure_relaxed_by_PET_MAD": {"cell_angstrom": [[5.092, 5.184, 0.0], [-5.092, 5.184, 0.0], [0.0, 0.0, 28.135]], "elements": ["O", "O", "O", "O", "Hf", "Hf", "Hf", "Hf", "O", "O", "O", "O", "O", "O", "O", "O", "Hf", "Hf", "Hf", "Hf", "O", "O", "O", "O", "O", "O", "O", "O", "Hf", "Hf", "Hf", "Hf", "O", "O", "O", "O", "O", "O", "O", "O", "Hf", "Hf", "Hf", "Hf", "O", "O", "O", "O", "Fe", "Fe", "Fe", "Fe", "Fe", "Fe", "Fe", "Fe", "Fe", "Fe", "Fe", "Fe", "Fe", "Fe", "Fe", "Fe", "Fe", "Fe", "Fe", "Fe", "Fe", "Fe", "Fe", "Fe", "Fe", "Fe", "Fe", "Fe", "Fe", "Fe", "Fe", "Fe", "Fe", "Fe", "Fe", "Fe"], "positions_angstrom": [[1.488, 1.514, 5.5], [1.488, 6.698, 5.5], [3.794, 4.166, 5.854], [-1.298, 4.166, 5.854], [-4.824, 5.422, 6.414], [0.268, 5.422, 6.414], [2.623, 2.762, 6.657], [-2.47, 2.762, 6.657], [-0.964, 6.73, 7.155], [-0.964, 1.546, 7.155], [1.038, 3.871, 7.583], [1.038, 9.055, 7.583], [-3.684, 6.386, 8.057], [1.408, 6.386, 8.057], [3.356, 3.508, 8.587], [-1.736, 3.508, 8.587], [-0.063, 7.555, 8.974], [-0.063, 2.372, 8.974], [2.172, 4.947, 9.362], [-2.92, 4.947, 9.362], [-1.264, 6.111, 9.732], [3.828, 6.111, 9.732], [0.587, 3.844, 10.377], [0.587, 9.028, 10.377], [1.071, 1.33, 10.683], [1.059, 6.498, 10.698], [2.939, 4.248, 11.24], [-2.167, 4.251, 11.259], [-0.507, 5.395, 11.611], [4.598, 5.401, 11.584], [1.724, 2.835, 12.013], [1.714, 7.987, 12.005], [-1.664, 6.869, 12.403], [3.393, 6.826, 12.385], [0.203, 3.959, 12.978], [0.195, 9.126, 12.975], [0.656, 1.316, 13.334], [0.687, 6.497, 13.439], [2.576, 3.584, 13.892], [-2.548, 3.531, 13.863], [-0.919, 7.598, 14.266], [-0.954, 2.388, 14.232], [1.42, 5.007, 14.696], [-3.686, 5.023, 14.534], [-1.976, 6.018, 14.913], [3.125, 6.078, 15.092], [0.088, 8.94, 15.607], [0.19, 3.515, 15.527], [-1.844, 11.847, 16.956], [-2.784, 9.493, 17.397], [0.785, 12.68, 16.905], [-3.51, 13.667, 17.017], [-4.53, 11.274, 17.241], [-0.961, 14.395, 16.997], [0.232, 10.412, 16.982], [-5.933, 13.279, 17.108], [-2.204, 16.37, 16.816], [-0.217, 11.852, 18.772], [-1.132, 9.594, 18.851], [-2.631, 7.369, 18.649], [-2.008, 13.467, 18.766], [-2.95, 11.231, 18.875], [-4.456, 9.012, 18.736], [-3.472, 15.366, 18.74], [-4.606, 12.981, 18.9], [-6.128, 10.723, 18.793], [-1.721, 12.193, 20.616], [-2.852, 9.889, 20.616], [1.108, 12.769, 20.616], [-3.418, 13.921, 20.616], [-4.55, 11.617, 20.616], [-0.589, 14.497, 20.616], [-0.023, 10.465, 20.616], [-6.247, 13.345, 20.616], [-2.287, 16.225, 20.616], [-0.306, 12.481, 22.635], [-1.438, 10.177, 22.635], [-2.57, 7.873, 22.635], [-2.004, 14.209, 22.635], [-3.135, 11.905, 22.635], [-4.267, 9.601, 22.635], [-3.701, 15.937, 22.635], [-4.833, 13.633, 22.635], [-5.964, 11.329, 22.635]]}, "structure_relaxed_by_DFT": {"cell_angstrom": [[5.092, 5.184, 0.0], [-5.092, 5.184, 0.0], [0.0, 0.0, 28.135]], "elements": ["O", "O", "O", "O", "Hf", "Hf", "Hf", "Hf", "O", "O", "O", "O", "O", "O", "O", "O", "Hf", "Hf", "Hf", "Hf", "O", "O", "O", "O", "O", "O", "O", "O", "Hf", "Hf", "Hf", "Hf", "O", "O", "O", "O", "O", "O", "O", "O", "Hf", "Hf", "Hf", "Hf", "O", "O", "O", "O", "Fe", "Fe", "Fe", "Fe", "Fe", "Fe", "Fe", "Fe", "Fe", "Fe", "Fe", "Fe", "Fe", "Fe", "Fe", "Fe", "Fe", "Fe", "Fe", "Fe", "Fe", "Fe", "Fe", "Fe", "Fe", "Fe", "Fe", "Fe", "Fe", "Fe", "Fe", "Fe", "Fe", "Fe", "Fe", "Fe"], "positions_angstrom": [[1.488, 1.514, 5.5], [1.488, 6.698, 5.5], [3.794, 4.166, 5.854], [-1.298, 4.166, 5.854], [-4.824, 5.422, 6.414], [0.268, 5.422, 6.414], [2.623, 2.762, 6.657], [-2.47, 2.762, 6.657], [-0.964, 6.73, 7.155], [-0.964, 1.546, 7.155], [1.038, 3.871, 7.583], [1.038, 9.055, 7.583], [-3.684, 6.386, 8.057], [1.408, 6.386, 8.057], [3.356, 3.508, 8.587], [-1.736, 3.508, 8.587], [-0.063, 7.555, 8.974], [-0.063, 2.372, 8.974], [2.172, 4.947, 9.362], [-2.92, 4.947, 9.362], [-1.264, 6.111, 9.732], [3.828, 6.111, 9.732], [0.587, 3.844, 10.377], [0.587, 9.028, 10.377], [1.069, 1.33, 10.659], [1.054, 6.5, 10.682], [2.938, 4.261, 11.222], [-2.172, 4.26, 11.245], [-0.51, 5.41, 11.623], [4.597, 5.414, 11.603], [1.74, 2.83, 12.013], [1.714, 7.987, 12.013], [-1.661, 6.876, 12.369], [3.404, 6.857, 12.345], [0.214, 3.978, 12.955], [0.186, 9.13, 12.963], [0.664, 1.317, 13.307], [0.682, 6.512, 13.44], [2.613, 3.602, 13.834], [-2.547, 3.535, 13.838], [-0.938, 7.592, 14.306], [-0.905, 2.454, 14.211], [1.48, 5.026, 14.645], [-3.73, 4.985, 14.521], [-2.041, 6.002, 14.884], [3.228, 6.073, 15.02], [0.113, 8.906, 15.623], [0.374, 3.441, 15.457], [-1.865, 11.888, 16.94], [-2.834, 9.692, 17.328], [1.121, 12.627, 17.031], [-3.332, 13.816, 17.127], [-4.488, 11.438, 17.239], [-0.658, 14.31, 17.063], [0.086, 10.396, 17.087], [-6.099, 13.279, 17.166], [-2.134, 16.239, 16.858], [-0.297, 12.321, 19.049], [-1.367, 10.04, 19.12], [-2.544, 7.718, 19.081], [-1.973, 14.066, 19.087], [-3.079, 11.764, 19.128], [-4.288, 9.432, 19.127], [-3.631, 15.819, 19.06], [-4.769, 13.49, 19.132], [-5.958, 11.18, 19.099], [-1.682, 12.035, 21.105], [-2.813, 9.731, 21.105], [1.147, 12.611, 21.105], [-3.379, 13.763, 21.105], [-4.511, 11.459, 21.105], [-0.55, 14.339, 21.105], [0.016, 10.307, 21.105], [-6.208, 13.187, 21.105], [-2.248, 16.067, 21.105], [-0.267, 12.323, 23.124], [-1.399, 10.019, 23.124], [-2.53, 7.715, 23.124], [-1.965, 14.051, 23.124], [-3.096, 11.747, 23.124], [-4.228, 9.443, 23.124], [-3.662, 15.779, 23.124], [-4.794, 13.475, 23.124], [-5.925, 11.171, 23.124]]}, "run_times": ["search of a film's placings with PET-MAD (84 atoms): 92 s on 16 vCPUs (AMD EPYC).", "r²SCAN+rVV10 relaxation of a slab, 6 runs (36 to 84 atoms): 123 to 1,376 s each on 16 vCPUs (AMD EPYC, Intel Xeon).", "r²SCAN+rVV10 levels of a slab (84 atoms): 167 s on 16 vCPUs (AMD EPYC)."]}